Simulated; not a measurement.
{"formula": "AsPS3", "space_group": "Ima2", "property": "orbital make-up of the electronic states", "method": {"name": "r²SCAN+rVV10, with Löwdin's projections of the states", "program": "our DFT code", "known_error": "In our tests on 61 crystals, our DFT code and VASP agreed within 0.05 eV on a centre and 1 point on a share nine times in ten, but another choice of orbitals often changes a share by 10 to 60% of itself, and typically moves a centre by 0.1 eV, or by 0.3 for an early metal's d and 0.7 for a metal's p."}, "notes": ["Our DFT code projects the states on free atoms' orbitals, made orthogonal by Löwdin's method, and our own script averages over energy, so counts and shares are approximate.", "A shell's centre is the mean energy of the middle 80% of its filled states, over all its element's atoms, and its marks are the means around their 10% and 90% points. Its count includes its share of the bonds, so a formally empty shell has one too.", "Energies are from the valence-band top, and states are counted down to −17 eV. A shell may have gaps between its marks, so its centre is a mean and needn't be a level. Weight in a distant band can pull a mark far out, and the centre too.", "The shares of the highest filled and the lowest empty state are means over any states that are degenerate with them. Those within 0.3 eV can differ, since a flatter band nearby can outweigh that state.", "The rest of the states lies in shells that aren't named, such as most elements' outer s, or in no orbital, as between the atoms.", "The remaining notes are on the crystal's structure and ground state.", "The gap in r²SCAN+rVV10 is typically 20 to 30% too narrow, by our tests."], "structure": {"cell": {"a": 6.319, "b": 7.033, "c": 12.229}, "sites": [["As", "4b", 0.25, 0.1797, 0], ["P", "4b", 0.25, 0.6672, 0.4755], ["S", "4b", 0.25, 0.7817, 0.6202], ["S", "8c", -0.0005, 0.7413, 0.3709]], "relaxed_in": "r²SCAN+rVV10", "starting_structure": "a calculated one from the Alexandria database"}, "values": {"filled_shells": {"As 4s": {"electrons_per_atom": 1.8, "centre_eV": -10.02, "lower_mark_eV": -15.1, "upper_mark_eV": -2.7}, "As 4p": {"electrons_per_atom": 2.8, "centre_eV": null, "lower_mark_eV": null, "upper_mark_eV": -0.9}, "P 3p": {"electrons_per_atom": 2.9, "centre_eV": null, "lower_mark_eV": null, "upper_mark_eV": -2.6}, "S 3p": {"electrons_per_atom": 4.4, "centre_eV": -2.62, "lower_mark_eV": -6.9, "upper_mark_eV": -0.4}}, "shares_within_0.3_eV_of_the_valence_band_top_percent": {"S 3p": 82, "As 4p": 10, "P 3p": 3, "the rest": 5}, "shares_within_0.3_eV_of_the_conduction_band_bottom_percent": {"S 3p": 41, "As 4p": 33, "P 3p": 8, "the rest": 18}, "shares_of_the_highest_filled_state_percent": {"S 3p": 98, "P 3p": 1, "the rest": 1}, "shares_of_the_lowest_empty_state_percent": {"S 3p": 45, "As 4p": 32, "P 3p": 8, "the rest": 16}}, "ground_state": {"method": "r²SCAN+rVV10", "program": "our DFT code", "energy_above_hull_meV_per_atom": 103, "magnetic_order": "none"}, "notes_on_the_results": {"notes": ["Part of As 4p lies far down, among the s bands, which pull its lower mark down to −10.7 eV, and can pull its centre too, which comes out at −3.86 eV, so neither is given as a value.", "Part of P 3p lies far down, among the s bands, which pull its lower mark down to −13.5 eV, and can pull its centre too, which comes out at −6.70 eV, so neither is given as a value."]}, "run_times": {"this_property": ["Our DFT code, r²SCAN+rVV10 single point with density of states (10 atoms, 5×5×5 k-mesh, 10×10×10 k-mesh for the density of states): 27 s on 16 vCPUs (AMD EPYC)."]}}